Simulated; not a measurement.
{"step": "SiHF3* → SiF3* + H*", "face": "Rh(111)", "about": "Part of a network of reactions for the thermal atomic layer deposition of Rh on itself. The slab was cut from the crystal at rev-vdW-DF2's lattice (a = 3.811 Å), and is 6.6 Å thick, with its lowest 50% of atoms held. In rev-vdW-DF2's tests of this slab with Cl, CO and an adatom, a finer k-mesh than the energies' moved an energy of adsorption by up to 0.01 eV (0.6%), a wider cell (where the site was the same) by 0.04 eV (2.1%), and more held layers by 0.06 eV (3.0%), where the percentages are of those energies' mean size. The clean slab has no moment in rev-vdW-DF2, but r²SCAN+rVV10 has a magnetic state that is 3 meV an atom lower, which isn't used.", "method": "Plane-wave PAW DFT in our DFT code. rev-vdW-DF2 made the structures and vibrations, from starts that learned potentials proposed, and r²SCAN+rVV10, optB88-vdW and RPBE are single points on those structures. optB88-vdW is close kin to rev-vdW-DF2, so their agreement shows little, and RPBE has no dispersion, so it binds large fragments too weakly. A star marks what is adsorbed. Each fragment is alone in its cell on a clean face, where a film that grows is crowded and rough. Energies are electronic, with no zero-point energy unless they say so. The slab is Rh64, with its lowest 32 atoms held, in a cell of 1.01 nm² by 25 Å, with a dipole correction. Its k-mesh is 2×2 shifted for structures and 3×3 shifted for energies, which are extrapolated from a Gaussian smearing of 0.2 eV. Each energy had a search for lower electronic states. rev-vdW-DF2's also tested for a magnet, and the other methods have spin only where it found one. Wavenumbers are with the slab held still, so by the reduced mass the stretch of a bond to one of its atoms is too low, by up to about half where that atom is much the lighter. Reactants and products are each at their lowest found, and apart, from runs that aren't among those timed here. For a metal complex that any cycle doses, a whole silane, H2, O2, O3 and N2O, that is only among the forms in which it lands from the gas. Free molecules and solids were relaxed in rev-vdW-DF2 too, in cells and meshes of their own, and each method has one cutoff for them and the slab. Atoms count as bonded within 1.22 times the sum of their covalent radii plus 0.1 Å, and hollows of different stacking aren't told apart.", "search": "The learned potential PET-MAD began 18 scans and 40 guesses with the bonds half made, and refined the lowest, which it also tried at 24 other places. Another learned potential climbed from 32 copies of the lowest tops. DFT tried 2 of the lowest paths, and a lower one may exist. Moves between sites and conformers are taken to be faster than the step. One calculator jumped between all these structures, which is the likely cause of any warning on its trajectory's energy.", "known_errors": ["Against 15 barriers of small molecules on Ru, Rh, Ir and NiAl, derived from measurements (three are those of functionals that match molecular beams, one of them RPBE), the mean absolute error was 0.41 eV (46% of the mean size) in rev-vdW-DF2, 0.50 (55%) in r²SCAN+rVV10, 0.35 (39%) in optB88-vdW and 0.16 (18%) in RPBE. On average rev-vdW-DF2 put the 7 from the gas 0.56 eV (77%) too low, the 5 splittings on the surface 0.29 eV (31%) too low and the 3 recombinations 0.28 eV (22%) too high. In rev-vdW-DF2, 29 differences between them of over 0.2 eV (0.87 on average) were 58% off, and 86% had the right sign. So rev-vdW-DF2 missed our pass mark (0.2 eV and 25%, with differences under 50% off and 85% right in sign). RPBE met it. Trends between faces are barely tested. No measured case had a halogen, a precursor or a large ligand, or was on Mo or a silicide.", "A random 162 steps were searched again on PET-MAD alone, about three times as hard and from another seed. In rev-vdW-DF2 its top was over 0.1 eV lower (about 14% of a typical barrier) in 24, and that much higher in 11. Only 10 of the lower ones were converged saddles that lead to the products, and those were at most 0.5 eV lower.", "As a test of the program alone, VASP made r²SCAN+rVV10 single points on the same structures for 1099 steps of smaller fragments without spin. Its barriers differed from our DFT code's by a mean 0.004 eV (0.6% of their mean size), and by at most 0.03."], "outcome": "In DFT a rough band between a minimum of the reactants and one of the products showed no saddle above both, so the top is the highest minimum on it.", "top_above_the_reactants_eV": {"rev-vdW-DF2": 0.03, "r²SCAN+rVV10": 0.05, "optB88-vdW": 0.04, "RPBE": -0.03, "range": "0.08 eV, of values near zero (0.02 eV without RPBE)"}, "top_above_the_free_molecule_eV": {"rev-vdW-DF2": -0.19, "r²SCAN+rVV10": -0.29, "optB88-vdW": -0.27, "RPBE": 0.12, "range": "0.41 eV, 189% of their mean size (0.10 eV without RPBE)", "signs": "differ, but only by RPBE's"}, "reaction_energy_eV": {"rev-vdW-DF2": -1.35, "r²SCAN+rVV10": -1.57, "optB88-vdW": -1.24, "RPBE": -1.06, "range": "0.51 eV, 39% of their mean size (0.33 eV without RPBE)", "signs": "agree"}, "rates": {"about": "By transition-state theory, at kT/h over the highest in free energy of the top and the two sides, with no tunnelling, diffusion or count of equivalent paths. Where two fragments meet, a constant is per site, and is to be multiplied by both coverages. The adsorbate's atoms vibrate harmonically on a rigid slab, with imaginary modes and those under 50 cm⁻¹ raised to that, which understates the entropy of what is loosely bound.", "°C": [200, 300, 400], "forward": {"rev-vdW-DF2_zero_point_change_to_the_top_eV": 0.0, "rev-vdW-DF2_prefactor_over_the_top_at_300_°C_per_s": "1.2e+13", "log10_rate_constant_per_s": {"rev-vdW-DF2": [12.7, 12.8, 12.9], "r²SCAN+rVV10": [12.4, 12.6, 12.7], "optB88-vdW": [12.6, 12.7, 12.9], "RPBE": [13.0, 13.1, 13.1], "range": [0.6, 0.5, 0.4], "range_without_RPBE": [0.3, 0.2, 0.2]}}, "backward": {"rev-vdW-DF2_zero_point_change_to_the_top_eV": 0.07, "rev-vdW-DF2_prefactor_over_the_top_at_300_°C_per_s": "2.2e+14", "log10_rate_constant_per_s": {"rev-vdW-DF2": [-1.2, 1.6, 3.5], "r²SCAN+rVV10": [-3.8, -0.6, 1.7], "optB88-vdW": [-0.1, 2.5, 4.3], "RPBE": [2.2, 4.4, 6.0], "range": [6.0, 5.0, 4.3], "range_without_RPBE": [3.7, 3.1, 2.6]}}, "from_the_gas": {"about": "Of an ideal gas that is trapped at every collision, and then either leaves or takes this step, on 15 sites a nm².", "collisions_per_site_and_s_at_10_Pa": [8700.0, 7900.0, 7300.0], "log10_chance_per_collision": {"rev-vdW-DF2": [-0.7, -0.8, -0.8], "r²SCAN+rVV10": [-0.1, -0.2, -0.3], "optB88-vdW": [-0.2, -0.3, -0.3], "RPBE": [-4.1, -3.5, -3.1], "range": [4.0, 3.3, 2.8], "range_without_RPBE": [0.6, 0.6, 0.5]}}}, "in_rev-vdW-DF2": {"apart": {"SiHF3*": "no bond to the slab", "SiF3*": "Si to 1 Rh", "H*": "H to 3 Rh"}, "along_the_path": {"before": {"eV_against_the_top_on_the_structures_mesh": 0.0, "parting_Si2–H3_Å": 1.47, "bonded": "no bond to the slab"}, "top": {"eV_against_the_top_on_the_structures_mesh": 0.0, "parting_Si2–H3_Å": 1.47, "bonded": "no bond to the slab"}, "after": {"eV_against_the_top_on_the_structures_mesh": -1.37, "parting_Si2–H3_Å": 2.73, "bonded": "Si to 1 Rh; H to 3 Rh"}}, "at_the_top": {"bonds_to_the_slab_Å": "none, and the nearest contact is 3.10 Å", "own_bonds_Å": {"F1–Si2": 1.58, "Si2–H3": 1.47, "Si2–F4": 1.59, "Si2–F5": 1.59}, "bader_charge_e": -0.04, "bader_charges_e": {"F1": -0.84, "Si2": 3.15, "H3": -0.63, "F4": -0.86, "F5": -0.86}, "work_function_eV": {"clean": 5.43, "with_it": 5.13}, "largest_move_of_a_slab_atom_Å": 0.0, "wavenumbers_cm-1": "6i 14 17 30 38 45 282 291 394 798 805 807 931 949 2293", "structure_Å": "F1 0.00 0.00 5.15; Si2 0.07 1.09 4.00; H3 0.16 2.44 4.57; F4 1.35 0.78 3.11; F5 -1.23 0.94 3.10"}}, "notes": ["SiHF3* is taken as it lands from the gas, with no full bond from its Si to the slab. A form with one may be much lower, and may be the one in which it lands on another face.", "Another path has a saddle in rev-vdW-DF2, at +0.84 eV from this top.", "In RPBE the reactant lies above the free molecule at this structure, so that method's rates here mean little."], "doubts": ["Some of these results are doubtful; see the notes after them."], "notes_on_the_results": {"doubts": ["On PET-MAD the molecule broke as it landed in 72 of 112 tries, so it probably also has a faster way to split than this one."]}, "run_times": ["a search for a fragment's poses with the learned potential PET-MAD (69 atoms): 508 s on 16 vCPUs (Intel Xeon).", "a search for a step's saddles with the learned potential PET-MAD (69 atoms): 1,389 s on 16 vCPUs (AMD EPYC).", "rev-vdW-DF2 search for a saddle and its ends in our DFT code, with the learned potential PET-MAD choosing the steps, 2 runs (69 atoms): 588 to 1,730 s each on 16 vCPUs (AMD EPYC).", "rev-vdW-DF2 relaxation of a slab in our DFT code (64 atoms): 27 s on 16 vCPUs (AMD EPYC).", "rev-vdW-DF2 single point on a slab in our DFT code, with a search for lower electronic states, 3 runs (64 to 69 atoms): 18 to 1,041 s each on 16 vCPUs (AMD EPYC, Intel Xeon).", "r²SCAN+rVV10 single point on a slab in our DFT code, with a search for lower electronic states, 2 runs (64 to 69 atoms): 101 to 224 s each on 16 vCPUs (AMD EPYC, Intel Xeon).", "optB88-vdW single point on a slab in our DFT code, with a search for lower electronic states, 2 runs (64 to 69 atoms): 40 to 129 s each on 16 vCPUs (AMD EPYC, Intel Xeon).", "RPBE single point on a slab in our DFT code, with a search for lower electronic states, 2 runs (64 to 69 atoms): 29 to 98 s each on 16 vCPUs (AMD EPYC, Intel Xeon).", "searches for saddles and their ends with a learned potential, and not DFT (69 atoms): 28 s on one shared H100.", "rev-vdW-DF2 force constants of an adsorbate by finite differences in our DFT code (69 atoms): 905 s on 16 vCPUs (Intel Xeon)."]}